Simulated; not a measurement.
{"formula": "Ta2NbZn", "space_group": "P4/mmm", "property": "optical response and colour of a metal", "method": {"name": "r²SCAN", "program": "dft", "known_error": "In our tests on 21 metals, its reflectance near 633 nm missed the measured one by 4 percentage points in the median, but by 19 to 28 in copper, TiN and AuAl₂, and in an earlier test by 38 in VN."}, "notes": ["The spectrum is that of independent particles, without local fields or spin–orbit coupling. The free electrons' damping isn't calculated, but taken as 0.1 eV. The transitions between bands are smeared by 0.1 eV, and their lifetimes, which would smooth peaks and dips, are left out.", "A reflectance is a flat surface's at normal incidence, and the colour is that of its mirror reflection in daylight. They and ε are means over polarisations. The film is free-standing and has that mean ε, and the sunlight is AM1.5G. The sphere is far smaller than the wavelength, and a value for a range is a mean over photon energy. The dip is the lowest clear local minimum from 390 to 750 nm, and its place is only rough.", "The lowest plasmon is taken as the first energy at which ε₁ rises through zero with an ε₂ under 2, or under 5 if that zero is sharp. The strongest peak of energy loss can lie far higher. Over 8 eV ε₁ often grazes zero, so the plasmon can be many eV wide, and another zero could have counted. Its energy hasn't been tested against measurement."], "structure": {"cell": {"a": 3.353, "c": 6.038}, "sites": [["Ta", "2g", 0, 0, 0.2523], ["Nb", "1c", 0.5, 0.5, 0], ["Zn", "1d", 0.5, 0.5, 0.5]], "relaxed_in": "r²SCAN", "starting_structure": "a calculated one from the Alexandria database"}, "values": {"unscreened_plasma_energy_of_free_electrons_eV": 5.07, "least_unscreened_plasma_energy_over_polarisations_eV": 4.76, "polarisation_of_plasmon_and_onset": "none, as they are those of the mean ε", "lowest_plasmon_eV": 20.0, "interband_onset_eV": null, "reflectance_percent": {"450 nm": 52, "550 nm": 58, "633 nm": 60, "650 nm": 60}, "permittivity_at_633_nm": {"ε1": -2.5, "ε2": 27}, "dip_in_reflectance": {"wavelength_nm": 460, "reflectance_percent": 52}, "interband_ε2": {"0.5 eV": 45, "0.75 eV": 33, "1 eV": 35, "1.25 eV": 37, "1.5 eV": 33, "2 eV": 26, "3 eV": 18, "5 eV": 12}, "plasmonic_quality_−ε1/ε2_at_633_nm": 0.09, "colour_CIELAB": {"L*": 81, "a*": 0, "b*": 5, "C*": 5}, "sunlight_absorbed_by_an_opaque_piece_percent": 39, "daylight_through_a_10_nm_film_percent": 18, "width_of_hyperbolic_range_eV": 0.0, "absorption_of_a_small_sphere_in_water_um2_per_um3": {"400 to 700 nm": 12, "700 to 1350 nm": 3.9}, "mean_interband_ε2_from_800_to_2500_nm": 36}, "ground_state": {"method": "r²SCAN", "program": "dft", "energy_above_hull_meV_per_atom": 92, "magnetic_order": "none"}, "notes_on_the_results": {"notes": ["The free electrons' plasma energy is 5.07 eV (5.2 across c and 4.8 along c). The mean ε₁ first rises through zero at 0.94 eV, but with an ε₂ of 39 that is too damped to count as a plasmon. The lowest zero that is sharp, or has little loss, is the plasmon at 20.00 eV.", "The mean ε₂ of the transitions between bands is already over 1 at 0.3 eV, the lowest energy that is looked at, so no onset is given. A clear window, in which it stays under 1 just above the plasmon, is looked for only where the plasmon lies under 5 eV.", "At 633 nm, depending on the polarisation, it reflects 58% across c and 64% along c, a contrast of 6 points.", "The absorption of a small sphere of it in water has no strong, clear peak between 0.5 and 5 eV, but rises to 44 μm² per μm³ by 5 eV. The sphere's plasmon needs ε₁ near −3.5 and a small ε₂.", "From 2.53 eV to 3.31 eV, ε₁ is negative for one polarisation and positive for another, and that is the widest of several such stretches. But to count as hyperbolic it has to be larger in size than ε₂ in both, and no such range is 0.05 eV wide. Within that stretch it comes nearest at 2.88 eV, where ε is −2.7 + 19i across c and 7.7 + 17i along c."]}, "run_times": {"this_property": ["r²SCAN single point with independent-particle optics (4 atoms, 810 k-points, 405-point k-mesh for the optics, 62 bands, k·p interpolation between the k-points): 35 s on 4 vCPUs (Intel Xeon)."]}}